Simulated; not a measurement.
{"material": "amorphous SiO₂/largely crystalline HfO₂ with an oxide layer of Y, at 10.9×10¹⁴ cations/cm²", "family": "thinner and thicker dipole layers between amorphous silica and largely crystalline hafnia", "design": {"dopant": "Y", "codopant": null, "share": 50, "cations": 12}, "added_cations_1e14_per_cm2": {"Y": 10.88}, "method": "Learned potentials made this structure. NEP89 quenched the two films, and PET-MAD relaxed them, and then, with every mass set to 25 u, melted the middle of the stack at 5000 K, held it at 3200 K for 4.5 ps, cooled it to 1400 K in 9 ps and then to 100 K, and relaxed it. r²SCAN at 500 eV (PAW, Γ point, dipole correction) then relaxed it for up to 12 steps, towards 0.12 eV/Å. Atoms tagged 0 stayed where the potentials put them, and those tagged 2 moved as one body. The undoped stacks' and crystalline oxides' values were calculated beforehand in the DFT code, with the same PAW files. A threshold shift is the vacuum step of a blank, which is the same stack with a layer of HfO₂, less this stack's. The blank's layer has as many cations as this one. What HSE06 adds to the blank is taken from a blank with eight. No cell was tested for whether bonds still join the silica to the hafnia.", "check_against_measurements": "At this dose the method failed its check. With La, Al and Y, mean shifts from the blank were 0.37 V off, where predicting no shift gives 0.29, though the three came out in the measured order. From the stack with no layer, which wasn't the check's zero, they were 0.20 V off. The measured values were interpolated or scaled from other doses, and the other elements and quantities are unchecked at this one. Measured with Y alone, in other stacks: −0.14 V for 0.1 nm of its oxide, and −0.22 V for 0.7 nm (Zheng et al., IEEE Transactions on Electron Devices, 2022).", "limits": "There is no silicon channel, gate metal or fixed charge, and the layer was put at the interface by hand. The potentials have no explicit long-range electrostatics. PET-MAD's energies favour large dipoles more than r²SCAN's do, so it probably exaggerates differences between layers. The slab's free faces can set its gap. The melt's height is fixed by an assumed volume for each oxide, which the added thickness mostly repeats.", "note": "This is one small glass. Its step scatters from glass to glass by 0.6 to 1.2 V, depending on the layer, so only the mean of many is a prediction. A state's shares are as the DFT code divides it among the atoms, and another division would give other shares.", "zero_of_the_shifts": "The blank only adds HfO₂ to HfO₂, which should shift nothing, yet its vacuum step lies 0.41 ± 0.05 V from that of the stack with no layer, for an unknown cause. So the zero of these shifts is unsure by about that much, and those from the blank were mostly more negative than the measured ones.", "threshold_shift_of_all_cells_V": {"mean": -0.667, "standard_error": 0.079, "cells": 128, "mean_from_the_stack_with_no_layer": -0.257}, "r2SCAN": {"vacuum_step_hafnia_less_silica_eV": -0.61, "slab_gap_eV": 4.345, "highest_filled_state_shares": {"Si": 0.01, "O": 0.95, "Hf": 0.01, "Y": 0.03}, "lowest_empty_state_shares": {"Si": 0.0, "O": 0.4, "Hf": 0.59, "Y": 0.0}, "threshold_shift_V": -1.234, "largest_force_left_eV_per_angstrom": 0.545, "dopants": {"Y": {"effective_coordination_number": 5.63, "oxygen_bond_angstrom": 2.27, "share_of_its_oxygens_on_Si": 0.5, "share_of_its_oxygens_on_Hf": 0.5}}, "Si_O_Si_bridges": 39, "oxygens_on_one_Si": 19, "O_O_bonds": 0}, "structure_from_the_learned_potentials": {"cell_angstrom": [10.5, 10.5, 30.0], "elements": "Si O O O O Si O Si O O O O O O O O Si O O O O Si Si O Si Si Si Si O O O O O O O O O Si O O O Si Si O O O Si O Si Si Si Si O O Si O O O O O O O Si Si O O Si Si O Si O O Hf O O O Hf O O Hf O Hf Hf Hf O O O Hf Hf Hf O O O O O O O O O O O Hf O Hf Hf O O O Hf Hf O Hf O Hf O O O O O Hf Hf O O O O O Hf O O O O Hf Hf O Hf O O O O O O O Hf Hf O Y O Y O Y O O Y Y O O Y Y O Y O O Y Y O O O Y O O O Y O O", "tags": "111110011001101000000000011101110111111111001001100110110110101100000001212111111121211212121212122122221121111111212222212221112212211122221222111111111111111111111111111111", "positions_angstrom": [[2.733, 9.798, 10.851], [2.003, 4.777, 12.23], [3.198, 2.744, 13.174], [3.274, 8.325, 11.259], [4.016, 0.108, 10.26], [8.188, 0.898, 6.729], [1.486, 5.811, 5.08], [2.228, 10.005, 15.745], [8.397, 8.258, 13.226], [5.612, 6.841, 7.077], [10.018, 4.666, 8.34], [8.341, 2.131, 10.936], [8.45, 2.498, 13.547], [2.063, 1.444, 7.7], [8.619, 9.079, 10.425], [3.98, 1.221, 5.752], [5.26, 0.381, 6.322], [0.76, 6.857, 7.396], [5.217, 0.581, 7.923], [10.128, 4.132, 5.833], [8.543, 2.496, 7.056], [6.962, 6.324, 7.875], [1.515, 7.2, 5.99], [6.756, 0.891, 5.917], [4.861, 9.972, 9.031], [4.69, 7.876, 12.089], [9.936, 2.34, 10.679], [0.726, 0.316, 12.68], [9.312, 0.175, 5.755], [3.102, 4.673, 14.726], [5.92, 4.115, 15.188], [10.273, 6.166, 12.04], [3.102, 7.544, 6.203], [6.031, 2.071, 12.49], [2.102, 8.878, 14.597], [2.308, 0.02, 12.279], [6.257, 9.498, 9.648], [0.787, 5.225, 11.24], [1.544, 10.175, 9.821], [10.421, 1.72, 9.251], [6.684, 5.564, 9.275], [7.192, 4.287, 16.202], [1.259, 4.335, 5.794], [4.125, 8.691, 8.338], [1.371, 5.663, 9.774], [7.865, 5.227, 7.01], [2.407, 1.551, 6.07], [7.898, 0.112, 12.553], [6.116, 5.662, 10.8], [0.943, 5.465, 8.217], [9.067, 4.085, 7.089], [7.718, 9.157, 9.06], [4.835, 4.744, 11.002], [0.387, 9.993, 7.619], [8.754, 9.288, 12.019], [7.116, 5.147, 12.034], [1.448, 0.438, 5.374], [0.406, 0.481, 14.213], [5.788, 7.27, 11.053], [7.754, 7.709, 8.308], [0.281, 1.545, 11.787], [8.077, 10.421, 8.074], [7.608, 1.746, 12.377], [2.102, 3.888, 13.63], [0.643, 8.482, 5.437], [5.111, 9.277, 5.998], [0.287, 9.986, 5.996], [4.492, 8.036, 6.881], [2.027, 2.975, 5.336], [0.948, 0.635, 8.621], [1.867, 4.512, 7.297], [10.264, 3.89, 11.02], [8.37, 9.808, 23.381], [9.839, 7.417, 16.511], [4.49, 9.802, 24.867], [0.702, 0.655, 19.057], [9.982, 0.991, 20.688], [6.087, 7.961, 19.084], [8.65, 2.711, 21.137], [4.588, 0.871, 16.763], [5.794, 9.734, 20.986], [4.759, 7.95, 20.844], [0.536, 1.047, 24.478], [9.82, 9.039, 17.496], [7.255, 1.06, 23.098], [6.39, 4.053, 19.898], [3.499, 8.247, 19.233], [5.787, 1.054, 24.492], [4.861, 8.242, 17.476], [3.128, 6.292, 23.387], [3.361, 0.806, 19.135], [1.681, 9.794, 24.906], [3.409, 9.616, 16.879], [4.49, 6.296, 24.869], [3.818, 2.608, 17.246], [1.682, 6.292, 24.906], [0.595, 3.662, 14.197], [6.935, 6.308, 24.92], [1.685, 2.793, 24.905], [0.642, 2.9, 20.396], [4.54, 4.552, 22.904], [0.538, 8.045, 24.483], [4.536, 1.05, 22.906], [0.537, 4.545, 24.482], [2.049, 9.778, 19.651], [3.342, 6.337, 21.24], [4.493, 2.804, 24.861], [6.584, 5.328, 17.322], [7.692, 2.761, 19.142], [9.96, 8.01, 20.739], [0.621, 9.719, 21.123], [4.545, 0.997, 20.762], [0.765, 8.285, 18.945], [10.013, 4.504, 20.787], [9.783, 1.059, 22.894], [3.75, 2.82, 21.212], [9.787, 8.053, 22.899], [4.54, 8.044, 22.909], [9.74, 9.808, 24.852], [5.787, 4.554, 24.494], [8.373, 6.308, 23.387], [7.538, 2.879, 17.039], [7.258, 8.056, 23.101], [6.936, 2.806, 24.914], [6.933, 9.806, 24.911], [8.56, 9.841, 21.21], [4.696, 4.657, 20.798], [3.302, 9.816, 21.296], [2.009, 1.045, 23.09], [9.741, 6.303, 24.86], [5.891, 6.324, 21.034], [8.371, 2.809, 23.383], [3.126, 9.796, 23.388], [0.579, 6.21, 20.569], [7.13, 9.929, 19.532], [8.938, 4.475, 19.094], [9.785, 4.556, 22.898], [2.014, 8.043, 23.097], [7.258, 4.561, 23.103], [2.01, 4.544, 23.092], [6.225, 1.402, 19.742], [9.743, 2.804, 24.854], [5.789, 8.052, 24.496], [3.126, 2.796, 23.384], [8.652, 6.366, 21.212], [3.037, 6.914, 14.767], [5.155, 9.222, 12.91], [8.97, 4.702, 13.071], [3.544, 6.748, 16.914], [4.31, 0.85, 13.328], [1.569, 4.775, 17.813], [4.392, 6.657, 13.118], [5.003, 4.267, 13.049], [4.324, 4.643, 16.856], [5.662, 0.673, 15.094], [0.161, 2.71, 16.829], [2.236, 6.372, 19.098], [7.329, 6.1, 19.376], [10.394, 9.46, 12.244], [1.705, 2.584, 18.365], [8.71, 9.953, 15.965], [5.881, 10.139, 17.777], [9.516, 1.638, 15.47], [0.169, 4.947, 16.192], [0.864, 10.007, 16.588], [8.651, 8.389, 19.092], [8.633, 0.86, 19.073], [10.393, 8.209, 14.459], [3.011, 0.831, 15.253], [5.701, 8.002, 15.743], [0.93, 6.405, 14.697], [6.861, 9.342, 14.641], [8.542, 4.731, 15.372], [3.958, 4.982, 19.02]]}, "structure_after_r2SCAN": {"cell_angstrom": [10.5, 10.5, 30.0], "elements": "Si O O O O Si O Si O O O O O O O O Si O O O O Si Si O Si Si Si Si O O O O O O O O O Si O O O Si Si O O O Si O Si Si Si Si O O Si O O O O O O O Si Si O O Si Si O Si O O Hf O O O Hf O O Hf O Hf Hf Hf O O O Hf Hf Hf O O O O O O O O O O O Hf O Hf Hf O O O Hf Hf O Hf O Hf O O O O O Hf Hf O O O O O Hf O O O O Hf Hf O Hf O O O O O O O Hf Hf O Y O Y O Y O O Y Y O O Y Y O Y O O Y Y O O O Y O O O Y O O", "tags": "111110011001101000000000011101110111111111001001100110110110101100000001212111111121211212121212122122221121111111212222212221112212211122221222111111111111111111111111111111", "positions_angstrom": [[2.698, 9.713, 10.784], [2.072, 4.776, 12.141], [3.145, 2.667, 12.999], [3.2, 8.214, 11.089], [3.992, 0.069, 10.269], [8.188, 0.898, 6.729], [1.486, 5.811, 5.08], [1.84, 9.973, 15.376], [8.242, 8.141, 13.052], [5.612, 6.841, 7.077], [10.018, 4.666, 8.34], [8.36, 2.173, 10.977], [8.402, 2.29, 13.582], [2.063, 1.444, 7.7], [8.651, 9.071, 10.354], [3.98, 1.221, 5.752], [5.26, 0.381, 6.322], [0.76, 6.857, 7.396], [5.217, 0.581, 7.923], [10.128, 4.132, 5.833], [8.543, 2.496, 7.056], [6.962, 6.324, 7.875], [1.515, 7.2, 5.99], [6.756, 0.891, 5.917], [4.861, 9.972, 9.031], [4.613, 7.768, 11.928], [9.956, 2.294, 10.68], [0.705, 0.228, 12.67], [9.312, 0.175, 5.755], [3.202, 4.577, 14.575], [5.944, 3.947, 14.894], [10.288, 6.091, 12.076], [3.102, 7.544, 6.203], [5.994, 2.032, 12.348], [1.78, 8.696, 14.354], [2.254, -0.117, 12.214], [6.258, 9.504, 9.649], [0.824, 5.184, 11.219], [1.524, 10.148, 9.78], [10.404, 1.705, 9.237], [6.731, 5.496, 9.221], [7.207, 4.168, 15.885], [1.259, 4.335, 5.794], [4.125, 8.691, 8.338], [1.347, 5.702, 9.767], [7.865, 5.227, 7.01], [2.407, 1.551, 6.07], [7.758, 0.027, 12.44], [6.09, 5.584, 10.705], [0.943, 5.465, 8.217], [9.067, 4.085, 7.089], [7.708, 9.156, 9.037], [4.81, 4.665, 10.824], [0.387, 9.993, 7.619], [8.651, 9.239, 11.955], [7.082, 5.069, 11.933], [1.448, 0.438, 5.374], [0.518, 0.442, 14.225], [5.74, 7.192, 10.907], [7.754, 7.709, 8.308], [0.262, 1.469, 11.783], [8.077, 10.421, 8.074], [7.551, 1.664, 12.354], [2.106, 3.84, 13.531], [0.643, 8.482, 5.437], [5.111, 9.277, 5.998], [0.287, 9.986, 5.996], [4.492, 8.036, 6.881], [2.027, 2.975, 5.336], [0.948, 0.635, 8.621], [1.867, 4.512, 7.297], [10.332, 3.844, 10.97], [8.202, 9.729, 22.996], [9.649, 7.22, 15.951], [4.321, 9.722, 24.482], [0.758, 0.808, 18.864], [9.897, 0.987, 20.352], [5.949, 7.863, 18.745], [8.466, 2.66, 20.773], [4.288, 0.722, 16.502], [5.671, 9.645, 20.595], [4.648, 7.862, 20.493], [0.367, 0.968, 24.093], [9.66, 8.742, 17.06], [7.087, 0.98, 22.713], [6.101, 3.958, 19.395], [3.364, 8.18, 18.932], [5.618, 0.975, 24.106], [4.631, 8.191, 17.234], [2.959, 6.213, 23.002], [3.381, 0.645, 18.675], [1.512, 9.715, 24.52], [3.078, 9.415, 16.542], [4.321, 6.217, 24.484], [3.701, 2.537, 16.872], [1.514, 6.213, 24.521], [0.582, 3.59, 13.986], [6.766, 6.229, 24.534], [1.516, 2.714, 24.52], [0.505, 2.87, 20.275], [4.371, 4.473, 22.519], [0.369, 7.966, 24.097], [4.367, 0.97, 22.521], [0.368, 4.466, 24.096], [1.888, 9.736, 19.236], [3.204, 6.234, 20.846], [4.324, 2.725, 24.476], [6.586, 5.229, 16.968], [7.565, 2.698, 18.856], [9.794, 7.976, 20.385], [0.462, 9.66, 20.719], [4.436, 0.876, 20.383], [0.619, 8.2, 18.584], [9.919, 4.52, 20.413], [9.614, 0.98, 22.509], [3.573, 2.677, 20.838], [9.618, 7.974, 22.514], [4.371, 7.965, 22.524], [9.571, 9.729, 24.467], [5.618, 4.475, 24.108], [8.204, 6.229, 23.002], [7.628, 2.789, 16.708], [7.089, 7.977, 22.716], [6.767, 2.726, 24.528], [6.764, 9.726, 24.526], [8.394, 9.738, 20.818], [4.45, 4.525, 20.403], [3.133, 9.776, 20.901], [1.84, 0.965, 22.705], [9.573, 6.223, 24.475], [5.698, 6.18, 20.628], [8.202, 2.73, 22.998], [2.957, 9.716, 23.003], [0.454, 6.253, 20.41], [7.03, 9.852, 19.144], [8.746, 4.409, 18.788], [9.616, 4.477, 22.513], [1.845, 7.964, 22.712], [7.089, 4.482, 22.718], [1.841, 4.465, 22.707], [6.124, 1.285, 19.361], [9.575, 2.725, 24.469], [5.62, 7.973, 24.111], [2.957, 2.717, 22.998], [8.477, 6.301, 20.846], [3.108, 6.928, 14.688], [5.053, 9.12, 12.733], [8.895, 4.414, 12.916], [3.46, 6.504, 16.829], [4.266, 0.776, 13.122], [0.905, 4.801, 17.989], [4.293, 6.548, 12.93], [4.917, 4.173, 12.881], [4.397, 4.498, 16.602], [5.511, 0.536, 14.884], [0.268, 2.624, 16.633], [2.046, 6.315, 18.847], [7.192, 6.018, 19.044], [10.286, 9.432, 12.239], [1.756, 2.73, 18.285], [8.429, 9.84, 15.886], [5.707, 9.986, 17.398], [9.47, 1.409, 15.597], [0.066, 4.792, 16.042], [0.618, 10.019, 16.455], [8.498, 8.237, 18.691], [8.571, 0.82, 18.726], [10.395, 7.577, 13.85], [2.873, 0.677, 14.962], [5.342, 7.827, 15.427], [1.116, 6.107, 14.654], [6.693, 9.203, 14.544], [8.516, 4.708, 15.068], [3.472, 4.564, 18.707]]}, "run_times": ["melt and quench of 2 cells with the learned potential PET-MAD, 64 runs (174 atoms): 2,222 to 5,512 s each on 4 vCPUs (AMD EPYC, Intel Xeon).", "r²SCAN relaxation, 128 runs (174 atoms): 111 to 937 s each on 16 vCPUs (AMD EPYC, Intel Xeon).", "HSE06 single point, 4 runs (174 atoms): 446 to 554 s each on 16 vCPUs (AMD EPYC)."]}